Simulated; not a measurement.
{"formula": "C26H22N4O4", "space_group": "P-1", "property": "band gap", "method": {"name": "HSE06, without phonons or spin–orbit coupling, but for the values that name the coupling", "program": "dft", "known_error": ""}, "notes": ["Coordinates of k are in the reciprocal axes of the conventional cell."], "values": {"band_gap_eV": 2.9, "gap_type": "indirect", "valence_top_at": "zone-boundary point k = (0.5, 0, 0)", "conduction_bottom_at": "zone-boundary point k = (0, 0.5, 0)", "least_direct_gap_eV": 3.05, "least_direct_gap_at": "zone-boundary point k = (0.5, 0, −0.5)", "band_gap_with_spin_orbit_eV": 2.9}, "structure": {"cell": {"a": 4.349, "b": 11.24, "c": 11.892, "alpha": 108.54, "beta": 100.41, "gamma": 99}, "sites": [["C", "2i", 0.0203, 0.3962, 0.1286], ["C", "2i", 0.0474, 0.8545, 0.0303], ["C", "2i", 0.1162, 0.2496, 0.9475], ["C", "2i", 0.1447, 0.7077, 0.85], ["C", "2i", 0.1492, 0.3751, 0.0273], ["C", "2i", 0.1777, 0.8331, 0.9294], ["C", "2i", 0.2228, 0.4109, 0.552], ["C", "2i", 0.2523, 0.2232, 0.8386], ["C", "2i", 0.3056, 0.8895, 0.5453], ["C", "2i", 0.3244, 0.8269, 0.4265], ["C", "2i", 0.3848, 0.3066, 0.5136], ["C", "2i", 0.3901, 0.2476, 0.3916], ["C", "2i", 0.4547, 0.8524, 0.638], ["H", "2i", 0.0467, 0.494, 0.1902], ["H", "2i", 0.0713, 0.9511, 0.0935], ["H", "2i", 0.1823, 0.9672, 0.5667], ["H", "2i", 0.2332, 0.4529, 0.6495], ["H", "2i", 0.2451, 0.6904, 0.7708], ["H", "2i", 0.2205, 0.8561, 0.3524], ["H", "2i", 0.276, 0.456, 0.0106], ["H", "2i", 0.3059, 0.9143, 0.9127], ["H", "2i", 0.2719, 0.2809, 0.3231], ["H", "2i", 0.4429, 0.3043, 0.7385], ["H", "2i", 0.4474, 0.9022, 0.7315], ["O", "2i", 0.2477, 0.1143, 0.772], ["O", "2i", 0.373, 0.3286, 0.8188], ["N", "2i", 0.0707, 0.4509, 0.4733], ["N", "2i", 0.4753, 0.7311, 0.3971]], "relaxed_in": "r²SCAN+rVV10", "starting_structure": "a measured one from the Crystallography Open Database"}, "ground_state": {"method": "r²SCAN+rVV10", "program": "dft", "energy_above_hull_meV_per_atom": 224, "band_gap_eV": 2.21, "magnetic_order": "none"}, "notes_on_the_results": {"notes": ["Spin–orbit coupling doesn't change the gap in r²SCAN on this structure, and so is taken not to change HSE06's.", "The remaining notes are on the crystal's structure and ground state.", "Its volume ends 5% smaller than in the measured structure from which it began. The calculation leaves out thermal and zero-point expansion."]}, "run_times": {"this_property": ["HSE06 single point with band energies (56 atoms, 20 k-points, bands at 6 k-points): 44 s on 32 vCPUs (Intel Xeon).", "r²SCAN single point, 2 runs (56 atoms): 7 s (20 k-points) and 14 s (90 k-points) on 16 vCPUs (AMD EPYC).", "r²SCAN single point with band energies, 2 runs (56 atoms, 20 k-points): 10 s (bands at 22 k-points) and 18 s (bands at 94 k-points) on 16 vCPUs.", "r²SCAN+SOC single point with band energies (56 atoms, 20 k-points, with a search for the band edges over many further k-points): 39 s on 16 vCPUs (AMD EPYC).", "Together these used 47 vCPU-minutes.", "Of these, the runs added for a study of the band edges with spin–orbit coupling (methods run: r²SCAN, r²SCAN+SOC) used 23 vCPU-minutes.", "A calculation may also rest on runs that weren't added for it."]}}